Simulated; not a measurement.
{"material": "amorphous SiO₂/largely crystalline HfO₂ with an oxide layer of 75% Ti and 25% V", "family": "dipole layers between amorphous silica and largely crystalline hafnia", "design": {"dopant": "V", "codopant": "Ti", "share": 75}, "added_cations_1e14_per_cm2": {"Ti": 5.44, "V": 1.81}, "method": "Learned potentials made this structure. NEP89 quenched the two films, and PET-MAD relaxed them, and then, with every mass set to 25 u, melted the middle of the stack at 5000 K, held it at 3200 K for 4.5 ps, cooled it to 1400 K in 9 ps and then to 100 K, and relaxed it. r²SCAN at 500 eV (PAW, Γ point, dipole correction) then relaxed it for up to 12 steps, towards 0.12 eV/Å. Atoms tagged 0 stayed where the potentials put them, and those tagged 2 moved as one body. The undoped stacks' and crystalline oxides' values were calculated beforehand in the DFT code, with the same PAW files. A threshold shift is the vacuum step of a blank, which is the same stack with a layer of HfO₂, less this stack's.", "check_against_measurements": "This method missed its check: for six elements, differences between mean shifts were 0.32 V off, where 0.25 was allowed and predicting no change gives 0.44. That supports a large change's direction, and not its size. The other quantities are unchecked. Measured with Ti alone, in other stacks: about +0.25 V for 1 nm of its oxide (Maeng et al., Applied Physics Letters 96, 082905, 2010). No measured shift was compared for V.", "limits": "There is no silicon channel, gate metal or fixed charge, and the layer was put at the interface by hand. The potentials have no explicit long-range electrostatics. PET-MAD's energies favour large dipoles more than r²SCAN's do, so it probably exaggerates differences between layers. The slab's free faces can set its gap. The melt's height is fixed by an assumed volume for each oxide, which the added thickness mostly repeats.", "note": "This is one small glass. Its step scatters from glass to glass by 0.6 to 1.2 V, depending on the layer, so only the mean of many is a prediction. A state's shares are as the DFT code divides it among the atoms, and another division would give other shares.", "zero_of_the_shifts": "The blank only adds HfO₂ to HfO₂, which should shift nothing, yet its vacuum step lies 0.26 ± 0.05 V from that of the stack with no layer, for an unknown cause. So the zero of these shifts is unsure by about that much, and those from the blank were mostly more negative than the measured ones. This layer's mean shift is negative from the blank and positive from the stack with no layer, so the calculation doesn't show which way it moves a threshold.", "threshold_shift_of_all_cells_V": {"mean": -0.18, "standard_error": 0.066, "cells": 126, "mean_from_the_stack_with_no_layer": 0.095}, "r2SCAN": {"vacuum_step_hafnia_less_silica_eV": -1.303, "slab_gap_eV": 2.443, "highest_filled_state_shares": {"O": 0.94, "Si": 0.0, "Hf": 0.05, "Ti": 0.01, "V": 0.0}, "lowest_empty_state_shares": {"O": 0.27, "Si": 0.01, "Hf": 0.02, "Ti": 0.06, "V": 0.65}, "threshold_shift_V": -0.316, "largest_force_left_eV_per_angstrom": 0.116, "dopants": {"Ti": {"effective_coordination_number": 4.91, "oxygen_bond_angstrom": 1.915, "share_of_its_oxygens_on_Si": 0.21, "share_of_its_oxygens_on_Hf": 0.76}, "V": {"effective_coordination_number": 3.54, "oxygen_bond_angstrom": 1.701, "share_of_its_oxygens_on_Si": 0.29, "share_of_its_oxygens_on_Hf": 0.29}}, "Si_O_Si_bridges": 43, "oxygens_on_one_Si": 10, "O_O_bonds": 0}, "structure_from_the_learned_potentials": {"cell_angstrom": [10.5, 10.5, 29.0], "elements": "O O O O O O Si Si O Si Si O Si Si O O O Si O O O O O Si O Si O O O O O O Si O O Si Si Si O Si O O O O Si O O O Si O O Si Si Si O Si O O O Si O Si O O O Si O O O Si O O O Hf O Hf O O Hf O O O O O Hf Hf O O O O O O Hf O Hf O O O O Hf O O O O O O Hf Hf Hf Hf O O Hf O O O Hf Hf O O O Hf O O O Hf Hf Hf O Hf O O O Hf Hf O O Hf O O O O O Hf O Ti Ti V Ti O O V O Ti O O O O O Ti O O Ti O O O O O O", "tags": "0100101101011100000011111000011001011101100101010000111000100011111111112112211222121222121121121111222111121211222221222121222221211211121121111111111111111111111111111", "positions_angstrom": [[6.141, 8.973, 7.308], [10.12, 3.877, 12.118], [9.391, 1.949, 9.068], [10.166, 5.298, 6.262], [1.152, 7.924, 9.996], [6.963, 2.756, 8.42], [8.332, 3.208, 9.18], [1.79, 0.428, 12.858], [1.742, 6.793, 5.49], [4.776, 8.725, 10.34], [8.683, 5.002, 6.868], [8.393, 0.386, 11.101], [8.525, 3.903, 12.173], [4.474, 1.933, 12.252], [5.403, 3.307, 6.463], [3.148, 7.397, 7.667], [1.824, 9.548, 7.991], [3.17, 6.574, 6.262], [3.683, 3.306, 8.44], [4.172, 9.455, 9.057], [5.98, 9.561, 10.963], [7.832, 2.883, 13.225], [2.784, 8.009, 15.088], [3.195, 3.647, 9.97], [5.395, 7.355, 9.806], [0.199, 6.823, 6.012], [8.494, 9.266, 6.584], [4.538, 7.1, 5.534], [6.724, 8.22, 5.013], [4.056, 2.636, 10.868], [2.017, 3.739, 13.105], [7.877, 6.436, 6.647], [0.592, 8.653, 8.578], [1.644, 3.496, 10.429], [10.077, 9.801, 9.061], [8.996, 0.413, 9.568], [1.921, 8.212, 11.436], [6.886, 8.646, 14.08], [7.638, 0.006, 8.822], [6.533, 5.919, 12.674], [4.536, 3.067, 13.415], [3.407, 5.007, 6.514], [8.854, 4.558, 8.441], [1.758, 7.088, 12.642], [5.357, 8.448, 5.951], [8.063, 5.387, 12.646], [4.016, 9.436, 6.293], [7.208, 9.98, 13.24], [8.147, 7.855, 5.802], [7.968, 3.675, 6.182], [6.979, 1.038, 6.475], [7.304, 10.127, 7.296], [1.06, 3.184, 11.935], [5.073, 5.806, 9.909], [8.359, 1.266, 15.314], [4.506, 4.257, 7.429], [0.11, 7.644, 7.414], [5.345, 5.358, 8.343], [6.515, 7.507, 12.958], [3.329, 9.028, 7.741], [9.567, 7.525, 5.034], [6.842, 2.643, 6.81], [7.975, 3.534, 10.704], [1.369, 9.601, 12.025], [5.976, 1.383, 12.0], [6.916, 0.09, 11.775], [3.589, 5.217, 10.218], [3.386, 0.775, 12.615], [5.899, 5.404, 11.272], [1.812, 6.962, 14.259], [3.537, 8.352, 11.307], [0.904, 1.589, 12.132], [10.436, 3.593, 23.986], [5.171, 1.39, 19.886], [8.674, 10.498, 18.381], [10.434, 10.284, 22.46], [5.185, 9.165, 22.173], [6.974, 2.647, 20.203], [5.043, 6.857, 19.801], [5.184, 6.443, 21.974], [5.185, 3.914, 22.164], [6.933, 3.594, 23.983], [3.324, 5.344, 20.21], [8.684, 9.169, 22.167], [3.56, 4.011, 18.626], [6.935, 5.032, 22.454], [10.437, 6.4, 23.925], [10.432, 1.15, 23.937], [3.538, 0.148, 20.332], [1.684, 9.164, 22.168], [8.403, 5.06, 18.526], [5.316, 2.824, 18.32], [1.684, 7.691, 23.557], [10.395, 0.047, 20.328], [1.868, 1.183, 19.794], [8.686, 3.919, 22.171], [6.863, 7.831, 20.063], [8.397, 7.929, 18.029], [2.836, 2.193, 15.4], [6.841, 9.273, 18.63], [5.192, 1.193, 21.976], [8.685, 6.446, 21.971], [3.432, 8.84, 23.987], [6.908, 0.041, 20.305], [10.438, 7.905, 19.811], [0.132, 2.491, 19.732], [8.672, 6.632, 19.82], [1.685, 2.445, 23.562], [8.798, 1.396, 19.93], [5.184, 7.693, 23.56], [3.419, 7.909, 20.262], [0.292, 7.813, 17.255], [10.437, 5.03, 22.454], [3.435, 6.397, 23.929], [1.689, 6.441, 21.971], [10.433, 8.841, 23.984], [3.435, 10.278, 22.459], [1.654, 0.696, 16.337], [6.934, 6.4, 23.928], [6.935, 8.842, 23.986], [8.686, 1.198, 21.976], [10.222, 3.963, 18.349], [1.687, 3.912, 22.167], [8.532, 2.588, 18.183], [3.436, 3.591, 23.984], [3.436, 5.03, 22.454], [8.684, 7.696, 23.556], [5.186, 2.446, 23.558], [3.437, 1.149, 23.928], [4.582, 1.639, 16.696], [1.681, 1.192, 21.979], [3.572, 10.268, 16.425], [5.21, 8.202, 18.02], [6.935, 10.284, 22.461], [9.111, 7.092, 16.204], [10.438, 5.325, 20.08], [5.652, 0.405, 18.066], [8.685, 2.446, 23.563], [4.73, 6.547, 16.059], [3.445, 2.696, 20.144], [6.939, 1.151, 23.936], [6.925, 5.305, 20.392], [10.169, 5.348, 16.774], [1.813, 6.896, 19.908], [2.332, 5.531, 15.023], [10.371, 9.244, 18.395], [9.243, 1.228, 16.874], [7.121, 2.304, 14.74], [6.861, 4.045, 18.99], [8.176, 8.282, 14.953], [4.462, 3.938, 16.158], [5.764, 5.321, 15.743], [5.306, 5.234, 18.511], [1.391, 6.12, 16.719], [1.711, 4.47, 17.853], [7.281, 5.99, 16.154], [2.834, 1.868, 17.915], [2.493, 6.835, 17.976], [7.008, 3.511, 15.836], [4.24, 8.505, 16.199], [1.425, 0.246, 14.405], [10.268, 10.262, 16.549], [3.206, 3.698, 14.513], [0.339, 6.987, 14.94], [1.439, 10.218, 18.346], [5.72, 1.354, 15.051], [5.748, 5.286, 13.977], [0.242, 2.257, 16.87], [5.614, 8.872, 15.104]]}, "structure_after_r2SCAN": {"cell_angstrom": [10.5, 10.5, 29.0], "elements": "O O O O O O Si Si O Si Si O Si Si O O O Si O O O O O Si O Si O O O O O O Si O O Si Si Si O Si O O O O Si O O O Si O O Si Si Si O Si O O O Si O Si O O O Si O O O Si O O O Hf O Hf O O Hf O O O O O Hf Hf O O O O O O Hf O Hf O O O O Hf O O O O O O Hf Hf Hf Hf O O Hf O O O Hf Hf O O O Hf O O O Hf Hf Hf O Hf O O O Hf Hf O O Hf O O O O O Hf O Ti Ti V Ti O O V O Ti O O O O O Ti O O Ti O O O O O O", "tags": "0100101101011100000011111000011001011101100101010000111000100011111111112112211222121222121121121111222111121211222221222121222221211211121121111111111111111111111111111", "positions_angstrom": [[6.141, 8.973, 7.308], [10.198, 3.882, 12.04], [9.391, 1.949, 9.068], [10.166, 5.298, 6.262], [1.172, 7.872, 9.94], [6.963, 2.756, 8.42], [8.336, 3.204, 9.17], [1.906, 0.398, 12.726], [1.742, 6.793, 5.49], [4.828, 8.701, 10.304], [8.683, 5.002, 6.868], [8.469, 0.382, 11.072], [8.614, 3.933, 12.116], [4.588, 1.892, 12.157], [5.403, 3.307, 6.463], [3.148, 7.397, 7.667], [1.824, 9.548, 7.991], [3.17, 6.574, 6.262], [3.683, 3.306, 8.44], [4.172, 9.455, 9.057], [6.031, 9.527, 10.948], [7.968, 2.939, 13.222], [3.235, 8.098, 14.723], [3.251, 3.636, 9.966], [5.463, 7.346, 9.757], [0.199, 6.823, 6.012], [8.494, 9.266, 6.584], [4.538, 7.1, 5.534], [6.724, 8.22, 5.013], [4.149, 2.591, 10.785], [2.095, 3.787, 13.023], [7.877, 6.436, 6.647], [0.592, 8.653, 8.578], [1.702, 3.466, 10.386], [10.077, 9.801, 9.061], [9.013, 0.416, 9.541], [1.976, 8.198, 11.34], [7.215, 8.565, 14.001], [7.638, 0.006, 8.822], [6.629, 5.883, 12.66], [4.644, 3.071, 13.271], [3.407, 5.007, 6.514], [8.854, 4.558, 8.441], [1.758, 7.132, 12.578], [5.357, 8.448, 5.951], [8.182, 5.429, 12.55], [4.016, 9.436, 6.293], [7.425, 9.902, 13.144], [8.147, 7.855, 5.802], [7.968, 3.675, 6.182], [6.979, 1.038, 6.475], [7.304, 10.127, 7.296], [1.132, 3.186, 11.891], [5.117, 5.802, 9.913], [8.443, 1.134, 15.165], [4.506, 4.257, 7.429], [0.11, 7.644, 7.414], [5.345, 5.358, 8.343], [6.568, 7.46, 12.989], [3.329, 9.028, 7.741], [9.567, 7.525, 5.034], [6.842, 2.643, 6.81], [7.991, 3.521, 10.694], [1.472, 9.646, 11.803], [6.096, 1.348, 11.954], [7.01, 0.038, 11.731], [3.643, 5.2, 10.252], [3.505, 0.733, 12.516], [5.953, 5.41, 11.266], [2.097, 7.078, 14.16], [3.6, 8.264, 11.259], [0.994, 1.6, 12.126], [10.626, 3.575, 23.673], [5.335, 1.406, 19.604], [8.842, 10.486, 18.164], [10.624, 10.265, 22.148], [5.374, 9.147, 21.86], [7.18, 2.62, 19.895], [5.119, 6.865, 19.448], [5.374, 6.425, 21.661], [5.375, 3.896, 21.851], [7.122, 3.576, 23.67], [3.631, 5.313, 19.964], [8.874, 9.15, 21.855], [3.759, 4.121, 18.258], [7.124, 5.014, 22.141], [10.626, 6.381, 23.613], [10.622, 1.132, 23.624], [3.739, 0.149, 20.036], [1.873, 9.146, 21.856], [8.63, 5.106, 18.192], [5.467, 2.865, 18.114], [1.873, 7.673, 23.244], [10.537, -0.01, 19.997], [2.12, 1.254, 19.504], [8.875, 3.9, 21.859], [7.026, 7.776, 19.703], [8.749, 7.979, 17.793], [2.98, 2.12, 15.157], [7.028, 9.28, 18.348], [5.382, 1.174, 21.664], [8.874, 6.428, 21.658], [3.621, 8.821, 23.675], [7.073, 0.004, 20.013], [10.552, 7.927, 19.788], [0.268, 2.443, 19.451], [8.858, 6.628, 19.559], [1.874, 2.426, 23.249], [8.92, 1.432, 19.634], [5.373, 7.674, 23.247], [3.468, 7.885, 19.838], [0.825, 7.315, 17.598], [10.626, 5.012, 22.141], [3.625, 6.379, 23.617], [1.878, 6.423, 21.659], [10.622, 8.823, 23.672], [3.624, 10.26, 22.146], [1.884, 0.56, 16.138], [7.123, 6.382, 23.616], [7.124, 8.824, 23.673], [8.875, 1.18, 21.664], [10.354, 3.896, 18.036], [1.876, 3.893, 21.855], [8.717, 2.555, 17.858], [3.625, 3.573, 23.672], [3.625, 5.011, 22.142], [8.873, 7.678, 23.243], [5.376, 2.428, 23.246], [3.627, 1.131, 23.616], [4.767, 1.694, 16.462], [1.87, 1.173, 21.666], [3.825, 10.264, 16.17], [5.341, 8.255, 17.786], [7.124, 10.266, 22.148], [9.418, 7.0, 16.096], [10.631, 5.29, 19.786], [5.872, 0.444, 17.794], [8.874, 2.427, 23.25], [5.005, 6.609, 15.837], [3.578, 2.712, 19.82], [7.128, 1.133, 23.624], [7.14, 5.24, 20.074], [10.395, 5.176, 16.345], [1.905, 6.787, 19.503], [2.57, 5.604, 14.823], [10.577, 9.298, 18.437], [9.472, 1.038, 16.626], [7.241, 2.257, 14.659], [7.082, 4.04, 18.657], [8.579, 8.079, 14.682], [4.473, 3.945, 16.048], [5.98, 5.326, 15.726], [5.651, 5.282, 18.062], [1.675, 5.945, 16.553], [1.81, 4.253, 17.614], [7.541, 5.968, 15.952], [3.05, 1.788, 17.636], [3.103, 6.251, 17.738], [7.02, 3.355, 15.878], [4.576, 8.575, 15.975], [1.548, 0.082, 14.253], [10.482, 10.001, 16.443], [3.343, 3.685, 14.365], [0.761, 7.228, 15.085], [1.694, 10.143, 18.161], [5.838, 1.31, 14.763], [5.951, 5.136, 13.949], [0.441, 2.073, 16.593], [6.146, 8.942, 15.191]]}, "run_times": ["melt and quench of 2 cells with the learned potential PET-MAD, 64 runs (169 atoms): 1,965 to 6,290 s each on 4 vCPUs (AMD EPYC, Intel Xeon).", "r²SCAN relaxation, 128 runs (169 atoms): 113 to 1,026 s each on 16 vCPUs (AMD EPYC, Intel Xeon).", "HSE06 single point, 4 runs (169 atoms): 698 to 1,092 s each on 16 vCPUs (AMD EPYC, Intel Xeon)."]}